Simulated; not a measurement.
{"step": "CH3Cl* → CH3* + Cl*", "face": "Mo₃Si(110)", "about": "Part of a network of reactions for the thermal atomic layer deposition of Mo3Si on itself. The slab was cut from the crystal at rev-vdW-DF2's lattice (a = 4.891 Å), and is 6.7 Å thick, with its lowest 44% of atoms held and Si outermost. In rev-vdW-DF2 it had the lowest surface energy of 15 endings of 5 low-index faces that aren't polar, each in its smallest cell, at chemical potentials midway between those of the film's equilibria with its two neighbouring solids. In rev-vdW-DF2's tests of this slab with Cl, CO and an adatom, a finer k-mesh than the energies' moved an energy of adsorption by up to 0.008 eV (0.5%), a wider cell (where the site was the same) by 0.005 eV (0.3%), and more held layers by 0.05 eV (3.1%), where the percentages are of those energies' mean size.", "method": "Plane-wave PAW DFT in our DFT code. rev-vdW-DF2 made the structures and vibrations, from starts that learned potentials proposed, and r²SCAN+rVV10, optB88-vdW and RPBE are single points on those structures. optB88-vdW is close kin to rev-vdW-DF2, so their agreement shows little, and RPBE has no dispersion, so it binds large fragments too weakly. A star marks what is adsorbed. Each fragment is alone in its cell on a clean face, where a film that grows is crowded and rough. Energies are electronic, with no zero-point energy unless they say so. The slab is Mo48Si24, with its lowest 32 atoms held, in a cell of 1.35 nm² by 25 Å, with a dipole correction. Its k-mesh is 2×2 shifted for structures and 3×3 shifted for energies, which are extrapolated from a Gaussian smearing of 0.2 eV. Each energy had a search for lower electronic states. rev-vdW-DF2's also tested for a magnet, and the other methods have spin only where it found one. Wavenumbers are with the slab held still, so by the reduced mass the stretch of a bond to one of its atoms is too low, by up to about half where that atom is much the lighter. Reactants and products are each at their lowest found, and apart, from runs that aren't among those timed here. Free molecules and solids were relaxed in rev-vdW-DF2 too, in cells and meshes of their own, and each method has one cutoff for them and the slab. Atoms count as bonded within 1.22 times the sum of their covalent radii plus 0.1 Å, and hollows of different stacking aren't told apart.", "search": "The learned potential PET-MAD began 18 scans and 40 guesses with the bonds half made, and refined the lowest, which it also tried at 24 other places. Another learned potential climbed from 32 copies of the lowest tops. DFT tried 4 of the lowest paths, and a lower one may exist. Moves between sites and conformers are taken to be faster than the step. One calculator jumped between all these structures, which is the likely cause of any warning on its trajectory's energy.", "known_errors": ["Against 15 barriers of small molecules on Ru, Rh, Ir and NiAl, derived from measurements (three are those of functionals that match molecular beams, one of them RPBE), the mean absolute error was 0.41 eV (46% of the mean size) in rev-vdW-DF2, 0.50 (55%) in r²SCAN+rVV10, 0.35 (39%) in optB88-vdW and 0.16 (18%) in RPBE. On average rev-vdW-DF2 put the 7 from the gas 0.56 eV (77%) too low, the 5 splittings on the surface 0.29 eV (31%) too low and the 3 recombinations 0.28 eV (22%) too high. In rev-vdW-DF2, 29 differences between them of over 0.2 eV (0.87 on average) were 58% off, and 86% had the right sign. So rev-vdW-DF2 missed our pass mark (0.2 eV and 25%, with differences under 50% off and 85% right in sign). RPBE met it. Trends between faces are barely tested. No measured case had a halogen, a precursor or a large ligand, or was on Mo or a silicide.", "A random 162 steps were searched again on PET-MAD alone, about three times as hard and from another seed. In rev-vdW-DF2 its top was over 0.1 eV lower (about 14% of a typical barrier) in 24, and that much higher in 11. Only 10 of the lower ones were converged saddles that lead to the products, and those were at most 0.5 eV lower.", "As a test of the program alone, VASP made r²SCAN+rVV10 single points on the same structures for 1099 steps of smaller fragments without spin. Its barriers differed from our DFT code's by a mean 0.004 eV (0.6% of their mean size), and by at most 0.03."], "outcome": "The top is a saddle that was converged on DFT's forces, with a negative curvature along its mode. DFT relaxations from its two sides gave the structures before and after it. Those could stop at 0.05 eV/Å, so either may be a shelf and no true minimum.", "top_above_the_reactants_eV": {"rev-vdW-DF2": 0.93, "r²SCAN+rVV10": 1.08, "optB88-vdW": 0.9, "RPBE": 1.07, "range": "0.18 eV, 18% of their mean size (0.18 eV without RPBE)"}, "top_above_the_free_molecule_eV": {"rev-vdW-DF2": 0.41, "r²SCAN+rVV10": 0.51, "optB88-vdW": 0.35, "RPBE": 1.15, "range": "0.80 eV, 132% of their mean size (0.16 eV without RPBE)", "signs": "agree"}, "reaction_energy_eV": {"rev-vdW-DF2": -1.22, "r²SCAN+rVV10": -1.27, "optB88-vdW": -1.24, "RPBE": -1.22, "range": "0.05 eV, 4% of their mean size (0.05 eV without RPBE)", "signs": "agree"}, "rates": {"about": "By transition-state theory, at kT/h over the highest in free energy of the top and the two sides, with no tunnelling, diffusion or count of equivalent paths. Where two fragments meet, a constant is per site, and is to be multiplied by both coverages. The adsorbate's atoms vibrate harmonically on a rigid slab, with imaginary modes and those under 50 cm⁻¹ raised to that, which understates the entropy of what is loosely bound.", "°C": [200, 300, 400], "forward": {"rev-vdW-DF2_zero_point_change_to_the_top_eV": -0.07, "rev-vdW-DF2_prefactor_over_the_top_at_300_°C_per_s": "1.6e+12", "log10_rate_constant_per_s": {"rev-vdW-DF2": [3.0, 4.6, 5.8], "r²SCAN+rVV10": [1.4, 3.3, 4.7], "optB88-vdW": [3.3, 4.9, 6.1], "RPBE": [1.6, 3.5, 4.8], "range": [1.9, 1.6, 1.4], "range_without_RPBE": [1.9, 1.6, 1.4]}}, "backward": {"rev-vdW-DF2_zero_point_change_to_the_top_eV": -0.01, "rev-vdW-DF2_prefactor_over_the_top_at_300_°C_per_s": "1.6e+12", "log10_rate_constant_per_s": {"rev-vdW-DF2": [-10.6, -6.6, -3.8], "r²SCAN+rVV10": [-12.7, -8.3, -5.3], "optB88-vdW": [-10.5, -6.5, -3.7], "RPBE": [-12.0, -7.8, -4.8], "range": [2.2, 1.8, 1.6], "range_without_RPBE": [2.2, 1.8, 1.6]}}, "from_the_gas": {"about": "Of an ideal gas that is trapped at every collision, and then either leaves or takes this step, on 15 sites a nm².", "collisions_per_site_and_s_at_10_Pa": [11000.0, 10000.0, 9500.0], "log10_chance_per_collision": {"rev-vdW-DF2": [-7.3, -6.5, -5.8], "r²SCAN+rVV10": [-8.4, -7.3, -6.5], "optB88-vdW": [-6.7, -5.9, -5.3], "RPBE": [-15.2, -12.9, -11.3], "range": [8.5, 7.0, 6.0], "range_without_RPBE": [1.7, 1.4, 1.2]}}}, "in_rev-vdW-DF2": {"apart": {"CH3Cl*": "Cl to 1 Mo", "CH3*": "C to 1 Si", "Cl*": "Cl to 1 Mo and 1 Si"}, "along_the_path": {"before": {"eV_against_the_top_on_the_structures_mesh": -0.92, "parting_C1–Cl5_Å": 1.81, "bonded": "Cl to 1 Mo"}, "top": {"eV_against_the_top_on_the_structures_mesh": 0.0, "parting_C1–Cl5_Å": 2.37, "bonded": "Cl to 1 Mo"}, "after": {"eV_against_the_top_on_the_structures_mesh": -2.1, "parting_C1–Cl5_Å": 3.62, "bonded": "C to 1 Si; Cl to 1 Mo"}}, "at_the_top": {"bonds_to_the_slab_Å": {"Cl5–Mo(s)": [2.56]}, "own_bonds_Å": {"C1–H2": 1.09, "C1–H3": 1.08, "C1–H4": 1.08}, "bader_charge_e": -0.31, "bader_charges_e": {"C1": -0.09, "H2": 0.07, "H3": 0.08, "H4": 0.08, "Cl5": -0.46}, "work_function_eV": {"clean": 4.7, "with_it": 4.7}, "d_band_centre_of_the_bonded_atoms_when_clean_eV": -0.28, "largest_move_of_a_slab_atom_Å": 0.18, "wavenumbers_cm-1": "447i 77 104 128 172 192 199 697 814 852 1323 1354 3009 3185 3238", "structure_Å": "C1 0.00 0.00 2.15; H2 0.20 0.27 3.19; H3 0.72 -0.61 1.62; H4 -0.82 0.48 1.63; Cl5 -1.37 -1.94 2.13; Mo(s) -1.45 -2.05 -0.43"}}, "notes": ["No barrier was sought between the gas and its adsorbed state."], "run_times": ["a search for a fragment's poses with the learned potential PET-MAD (77 atoms): 195 s on 16 vCPUs (AMD EPYC).", "a search for a step's saddles with the learned potential PET-MAD (77 atoms): 672 s on 16 vCPUs (Intel Xeon).", "rev-vdW-DF2 search for a saddle and its ends in our DFT code, with the learned potential PET-MAD choosing the steps, 2 runs (77 atoms): 891 to 1,175 s each on 16 vCPUs (AMD EPYC).", "rev-vdW-DF2 relaxation of a slab in our DFT code (72 atoms): 31 s on 16 vCPUs (AMD EPYC).", "rev-vdW-DF2 single point on a slab in our DFT code, with a search for lower electronic states, 3 runs (72 to 77 atoms): 15 to 417 s each on 16 vCPUs (AMD EPYC).", "r²SCAN+rVV10 single point on a slab in our DFT code, with a search for lower electronic states, 2 runs (72 to 77 atoms): 108 to 244 s each on 16 vCPUs (AMD EPYC).", "optB88-vdW single point on a slab in our DFT code, with a search for lower electronic states, 2 runs (72 to 77 atoms): 43 to 102 s each on 16 vCPUs (AMD EPYC, Intel Xeon).", "RPBE single point on a slab in our DFT code, with a search for lower electronic states, 2 runs (72 to 77 atoms): 35 to 56 s each on 16 vCPUs (AMD EPYC).", "searches for saddles and their ends with a learned potential, and not DFT (77 atoms): 32 s on one shared H100.", "rev-vdW-DF2 force constants of an adsorbate by finite differences in our DFT code (77 atoms): 702 s on 16 vCPUs (AMD EPYC)."]}